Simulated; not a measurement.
{"formula": "Ba2PdH2S10O34", "space_group": "P-1", "property": "effective masses", "method": {"name": "r²SCAN without spin–orbit coupling or phonons, as the bare bands' conductivity masses, averaged over each edge's carriers at 300 K", "program": "The DFT code and BoltzTraP2 26.3.1"}, "notes": ["A carrier's mass is the harmonic mean over directions.", "The distance to the next band is the least at one k-point, among the states within 0.1 eV of the edge.", "A density-of-states mass gives the effective density of states at 300 K, and can lie under the conductivity mass where a band isn't parabolic.", "Values are capped at 50 mₑ. A heavier mass is only rough, and the interpolation's noise can make it far too light.", "Coordinates of k are in the reciprocal axes of the conventional cell.", "The remaining notes are on the crystal's structure and ground state.", "In our tests on compounds of Rh, Ir, Pd, Pt or Au with oxygen or a halogen, the gap in r²SCAN was typically 30 to 50% narrower than HSE06's, which may itself be too wide."], "caution": "Some of these results are doubtful; see the notes after them.", "values": {"electron_mass_mₑ": "over 50", "electron_masses_by_direction_mₑ": {"at 5° from c": "over 50", "at 9° from the normal to the ac plane": "over 50", "normal to the bc plane": "over 50"}, "electron_density_of_states_mass_mₑ": 19, "effective_density_of_conduction_states_at_300_K_per_cm3": 2e+21, "conduction_bottom_at": "zone-boundary point k = (0.5, −0.5, 0)", "distance_to_the_next_conduction_band_eV": 3.07, "hole_mass_mₑ": "over 50", "hole_masses_by_direction_mₑ": {"at 3° from c": "over 50", "at 6° from the normal to the ac plane": "over 50", "at 2° from the normal to the bc plane": "over 50"}, "hole_density_of_states_mass_mₑ": 18, "effective_density_of_valence_states_at_300_K_per_cm3": 1.9e+21, "valence_top_at": "Γ", "distance_to_the_next_valence_band_eV": 0.36}, "structure": {"cell": {"a": 8.954, "b": 9.35, "c": 9.476, "alpha": 119.78, "beta": 97.33, "gamma": 92.14}, "sites": [["Ba", "2i", 0.2616, 0.2847, 0.587], ["Pd", "1a", 0, 0, 0], ["H", "2i", 0.4221, 0.0933, 0.9388], ["S", "2i", 0.0737, 0.8285, 0.2077], ["S", "2i", 0.1341, 0.7428, 0.708], ["S", "2i", 0.3012, 0.5944, 0.0974], ["S", "2i", 0.3536, 0.3802, 0.2299], ["S", "2i", 0.387, 0.9244, 0.6774], ["O", "2i", 0.0013, 0.2366, 0.7082], ["O", "2i", 0.019, 0.7792, 0.6149], ["O", "2i", 0.0355, 0.1519, 0.9103], ["O", "2i", 0.128, 0.5775, 0.6798], ["O", "2i", 0.1511, 0.6659, 0.0675], ["O", "2i", 0.1685, 0.8729, 0.8859], ["O", "2i", 0.1945, 0.9603, 0.3006], ["O", "2i", 0.2433, 0.5088, 0.1905], ["O", "2i", 0.265, 0.3552, 0.3334], ["O", "2i", 0.2817, 0.0294, 0.6629], ["O", "2i", 0.295, 0.7566, 0.6442], ["O", "2i", 0.3209, 0.4723, 0.9355], ["O", "2i", 0.3488, 0.2386, 0.068], ["O", "2i", 0.4204, 0.7231, 0.2022], ["O", "2i", 0.4709, 1, 0.8539], ["O", "2i", 0.4942, 0.8623, 0.5688], ["O", "2i", 0.4987, 0.4777, 0.3083]], "relaxed_in": "r²SCAN", "starting_structure": "a calculated one from the Materials Project"}, "ground_state": {"method": "r²SCAN", "program": "dft", "energy_above_hull_meV_per_atom": 0, "magnetic_order": "none"}, "notes_on_the_results": {"notes": ["The conduction band comes within 0.02 eV of its bottom at the zone-boundary point k = (0, 0.5, 0) too.", "Electrons, whose edge lies at the zone-boundary point k = (0.5, −0.5, 0): 98 mₑ at 5° from c, 730 at 9° from the normal to the ac plane and 33000 normal to the bc plane, with a harmonic mean of 260. Their band comes within 0.02 eV of that edge at the zone-boundary point k = (0, 0.5, 0), where the gap counts as direct. Their density-of-states mass, with all bands and valleys, is 18.7 mₑ. At the edge's own wavevector, the next band lies 3.57 eV higher. Among the states within 0.1 eV of the edge, that vertical distance falls to about 3.07 eV.", "The valence band comes within 0.02 eV of its top at the zone-boundary point k = (0, 0.5, 0) too.", "Holes, whose edge lies at Γ: 50 mₑ at 3° from c, 670 at 6° from the normal to the ac plane and 5600 at 2° from the normal to the bc plane, with a harmonic mean of 140. Their band comes within 0.02 eV of that edge at the zone-boundary point k = (0, 0.5, 0), where the gap counts as direct. Their density-of-states mass, with all bands and valleys, is 17.9 mₑ. At the edge's own wavevector, the next band lies 0.38 eV lower. Among the states within 0.1 eV of the edge, that vertical distance falls to about 0.36 eV.", "HSE06 puts the conduction bottom at Γ, so the electrons' masses may differ from these.", "The gap of these bands, 2.08 eV, is well under HSE06's with spin–orbit coupling, 3.80, so their edges may be other states than the real ones, or have other shapes."], "on_the_method": {"known_error": "We have no test on bands as narrow as its electrons' and holes', whose masses depend strongly on the functional, and whose real carriers often hop as small polarons."}}, "run_times": {"this_property": ["r²SCAN single point with band energies, 5 runs (49 atoms, 18 k-points): from 10 s (bands at 1 k-point) to 2.1 min (bands at 320 k-points) on 16 vCPUs (AMD EPYC), summing to 4.8 min.", "BoltzTraP2, band interpolation and Boltzmann transport (49 atoms, 3 bands, 51 irreducible k-points): 2 s on 4 vCPUs (AMD EPYC).", "Together these used 76 vCPU-minutes."]}}